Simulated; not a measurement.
{"formula": "CuInSn4", "space_group": "C2/c", "property": "optical response and colour of a metal", "method": {"name": "r²SCAN", "program": "dft", "known_error": "In our tests on 21 metals, its reflectance near 633 nm missed the measured one by 4 percentage points in the median, but by 19 to 28 in copper, TiN and AuAl₂, and in an earlier test by 38 in VN."}, "notes": ["The spectrum is that of independent particles, without local fields or spin–orbit coupling. The free electrons' damping isn't calculated, but taken as 0.1 eV. The transitions between bands are smeared by 0.1 eV, and their lifetimes, which would smooth peaks and dips, are left out.", "A reflectance is a flat surface's at normal incidence, and the colour is that of its mirror reflection in daylight. They and ε are means over polarisations. The film is free-standing and has that mean ε, and the sunlight is AM1.5G. The sphere is far smaller than the wavelength, and a value for a range is a mean over photon energy.", "The lowest plasmon is taken as the first energy at which ε₁ rises through zero with an ε₂ under 2, or under 5 if that zero is sharp. The strongest peak of energy loss can lie far higher. Over 8 eV ε₁ often grazes zero, so the plasmon can be many eV wide, and another zero could have counted. Its energy hasn't been tested against measurement.", "The remaining notes are on the crystal's structure and ground state.", "r²SCAN puts grey tin, the reference for Sn, about 0.1 eV per atom too far below white tin, the metal (against the real difference in Mehl et al., arXiv:2010.07168). So a metal's formation energy can be about 0.1 eV too high for each Sn atom, as our fit to measured intermetallics also finds, with a wide scatter. That changes its energy above the hull only where elemental Sn is a competing phase."], "structure": {"cell": {"a": 10.227, "b": 10.817, "c": 5.401, "beta": 94.17}, "sites": [["Cu", "4e", 0, 0.0083, 0.25], ["In", "4e", 0, 0.4399, 0.25], ["Sn", "8f", 0.0997, 0.2053, 0.5319], ["Sn", "8f", 0.2262, 0.0938, 0.0411]], "relaxed_in": "r²SCAN", "starting_structure": "a calculated one from the Alexandria database"}, "values": {"unscreened_plasma_energy_of_free_electrons_eV": 5.87, "least_unscreened_plasma_energy_over_polarisations_eV": 5.22, "polarisation_of_plasmon_and_onset": "in the direction in which the crystal conducts best", "lowest_plasmon_eV": 12.93, "interband_onset_eV": null, "reflectance_percent": {"450 nm": 80, "550 nm": 80, "633 nm": 81, "650 nm": 81}, "permittivity_at_633_nm": {"ε1": -31, "ε2": 27}, "interband_ε2": {"0.5 eV": 199, "0.75 eV": 129, "1 eV": 82, "1.25 eV": 58, "1.5 eV": 44, "2 eV": 25, "3 eV": 10, "5 eV": 2.9}, "plasmonic_quality_−ε1/ε2_at_633_nm": 1.1, "colour_CIELAB": {"L*": 92, "a*": 0, "b*": 0, "C*": 0}, "sunlight_absorbed_by_an_opaque_piece_percent": 18, "daylight_through_a_10_nm_film_percent": 13, "width_of_hyperbolic_range_eV": 0.0, "absorption_of_a_small_sphere_in_water_um2_per_um3": {"400 to 700 nm": 6.8, "700 to 1350 nm": 1.6}, "mean_interband_ε2_from_800_to_2500_nm": 94}, "ground_state": {"method": "r²SCAN", "program": "dft", "energy_above_hull_meV_per_atom": 164, "magnetic_order": "none"}, "notes_on_the_results": {"notes": ["The free electrons' plasma energy is 5.87 eV (6.7 at 12° from c, 5.6 at 17° from a and 5.2 along b). The plasmon is given for light polarised in the direction in which the crystal conducts best. With the transitions between bands, the lowest plasmon lies at 12.93 eV, where that polarisation's ε₁ rises through zero and ε₂, with the free electrons' part, is 0.26.", "For light polarised in the direction in which the crystal conducts best, the ε₂ of the transitions between bands is already over 1 at 0.3 eV, the lowest energy that is looked at, so no onset is given. A clear window, in which it stays under 1 just above the plasmon, is looked for only where the plasmon lies under 5 eV.", "At 633 nm, depending on the polarisation, the reflectance runs from 78 to 83%, a contrast of 4 points by the unrounded values.", "The absorption of a small sphere of it in water has no strong, clear peak between 0.5 and 5 eV, but rises to 83 μm² per μm³ by 5 eV. The sphere's plasmon needs ε₁ near −3.5 and a small ε₂."]}, "run_times": {"this_property": ["r²SCAN single point with independent-particle optics (12 atoms, 200 k-points, 100-point k-mesh for the optics, 173 bands, k·p interpolation between the k-points): 58 s on 16 vCPUs (AMD EPYC)."]}}